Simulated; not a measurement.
{"formula": "Li4TlBr5", "space_group": "P3m1", "property": "refractive index and optical absorption", "method": {"name": "r²SCAN+rVV10 by independent particles, moved to HSE06's gap, without excitons, local fields, phonons or spin–orbit coupling", "program": "dft", "known_error": "In our tests on 54 crystals with direct gaps over 1.2 eV, it missed the refractive index measured below the gap by 3% on average, while Abbe numbers were about a quarter too high, and absorption near the edge was often only half the measured."}, "notes": ["If p, d or f levels of Tl form a band edge, spin–orbit coupling mixes them, which can brighten a weak or forbidden transition, though not one that parity forbids, and can shrink the spread between polarisations.", "The onsets share the error of HSE06's gap. In our tests on ten halides of Tl or Pb, HSE06 without spin–orbit coupling missed the measured gap by 0.3 eV on average, either way.", "In our tests on five halides of Tl or Pb, HSE06's gap with the coupling was 0.4 to 1.0 eV narrower than the measured one.", "The remaining notes are on the crystal's structure and ground state.", "Without spin–orbit coupling, the gap in r²SCAN+rVV10 of a halide of Tl or Pb is typically about 10% too narrow.", "With spin–orbit coupling a gap in r²SCAN+rVV10 is usually too narrow, so it needn't be nearer the real one than the gap without."], "caution": "Some of these results are doubtful; see the notes after them.", "structure": {"cell": {"a": 4.16, "c": 36.925}, "sites": [["Li", "1a", 0, 0, 0], ["Li", "1a", 0, 0, 0.1773], ["Li", "1a", 0, 0, 0.3551], ["Li", "1a", 0, 0, 0.5326], ["Li", "1a", 0, 0, 0.7664], ["Li", "1b", "1/3", "2/3", 0.0884], ["Li", "1b", "1/3", "2/3", 0.2662], ["Li", "1b", "1/3", "2/3", 0.444], ["Tl", "1b", "1/3", "2/3", 0.6458], ["Tl", "1b", "1/3", "2/3", 0.8792], ["Br", "1a", 0, 0, 0.1086], ["Br", "1a", 0, 0, 0.2864], ["Br", "1a", 0, 0, 0.4641], ["Br", "1a", 0, 0, 0.6973], ["Br", "1a", 0, 0, 0.9307], ["Br", "1b", "1/3", "2/3", 0.0197], ["Br", "1b", "1/3", "2/3", 0.1975], ["Br", "1b", "1/3", "2/3", 0.3753], ["Br", "1b", "1/3", "2/3", 0.5544], ["Br", "1b", "1/3", "2/3", 0.7878]], "relaxed_in": "r²SCAN+rVV10", "starting_structure": "a calculated one from the Alexandria database"}, "values": {"refractive_index_at_long_wavelengths": 1.79, "electronic_permittivity": 3.19, "refractive_index_at_589_nm": 1.83, "refractive_index_at_589_nm_by_polarisation": {"across c": 1.82, "along c": 1.86}, "birefringence_at_long_wavelengths": 0.042, "birefringence_at_589_nm": 0.044, "abbe_number": 22, "onset_of_direct_absorption_at_1_per_μm_eV": 3.71, "onset_above_band_gap_eV": 0.5, "onset_of_direct_absorption_at_10_per_μm_eV": 4.8, "direct_absorption_at_589_nm_per_μm": 0, "efficiency_of_an_ideal_solar_cell_0.5_μm_thick_by_direct_absorption_percent": 0.6}, "ground_state": {"method": "r²SCAN+rVV10", "program": "dft", "energy_above_hull_meV_per_atom": 60, "magnetic_order": "none"}, "notes_on_the_results": {"notes": ["Every transition is moved up by 0.59 eV, which makes the least direct gap 3.45 eV, as in HSE06. The band gap in HSE06 is 3.21 eV, and without phonons nothing is absorbed between the two.", "The transition across r²SCAN+rVV10's least direct gap, at M, is forbidden or nearly so: its Kane energy 2|p|²/m is under 0.01 eV. The first transition at that point whose mean Kane energy is 1 eV or more lies 2.72 eV higher.", "Some polarisation reaches 1 per μm at 3.70 eV, and at 4.02 eV all of them do, a spread of 0.32 eV. By axis, it is first reached at 3.70 eV across c and 4.02 eV along c.", "Up to 10 eV, the mean ε₂, smoothed by 0.1 eV, has peaks of 0.64 at 4.0 eV, 2.8 at 6.8 eV and 4.2 at 8.9 eV.", "Spin–orbit coupling, which is left out, narrows the least direct gap by 0.29 eV, and may move the onsets by as much."]}, "run_times": {"this_property": ["HSE06 single point with band energies (20 atoms, 36 k-points, bands at 4 k-points): 2.0 min on 16 vCPUs (Intel Xeon).", "r²SCAN+rVV10 single point with independent-particle optics (20 atoms, 49 k-points, 159 bands, k·p interpolation between the k-points): 1.8 min on 4 vCPUs (Intel Xeon).", "r²SCAN+rVV10 single point with independent-particle optics (20 atoms, 49 k-points, 1 k-point for the optics, 43 empty bands): 77 s on 4 vCPUs (Intel Xeon).", "Together these used 44 vCPU-minutes."]}}